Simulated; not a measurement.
{"formula": "TaMnFeSn", "space_group": "F-43m", "property": "phonon spectrum", "method": {"name": "harmonic phonons by finite displacements in r²SCAN", "program": "The DFT code for the forces and phonopy 4.13 for the interpolation, with our own scripts for the force constants and sums", "known_error": "In our tests on crystals that r²SCAN makes magnetic metals, the highest optical frequency at Γ, without any longitudinal shift, was typically 4% from the measured one and at worst 19% (12 crystals), but it gave a stable ferromagnet (hcp Co) a large imaginary mode in two programs."}, "notes": ["The force constants are from frozen waves at 4 distinct wavevectors, on a superlattice that is at least 8 Å across.", "Its magnetic state has less symmetry than its space group, as has any distortion that comes with it, which can split modes, and where it makes two kinds of one named point, the softer is listed.", "The electrons are smeared by 0.15 eV, which weakens any anomaly that comes from the Fermi surface.", "On a superlattice under 10 Å across the displacements may be off by 5% or more, since it has few of the long waves on which they rest.", "The sums over the modes are given whether or not the crystal survives to each temperature, and leave out anharmonicity, thermal expansion, the electrons' part and the spins' part.", "The k-points can move a metal's low modes far: in our tests a denser mesh raised one by half in one metal, and made a large imaginary one real in another.", "An instability that the Fermi surface causes between the calculated wavevectors could be missed, as could a weak one to a uniform strain.", "The Debye temperature is that of a Debye spectrum with the same mean frequency, and can lie far from the usual one, which rests on the sound waves.", "The dispersion's lines are in the reciprocal axes of the conventional cell, and run from Γ up to the wave that doubles the primitive cell. A point with * is interpolated, which is least sure for the lowest branches, and can make a real mode imaginary. On a superlattice under 10 Å across, a low mode with * can be off by half or more, as one was in our test of HfVGe. The moments make some equivalent directions unlike. Each line is only one of those, and its indices don't say which.", "The values leave out spin–orbit coupling.", "The remaining notes are on the crystal's structure and ground state.", "r²SCAN puts the magnetic metals Cr, Fe and Co too low in energy beside many of their compounds, so one that has been made can seem unstable, most of all where that element is among its competing phases. r²SCAN puts grey tin, the reference for Sn, about 0.1 eV per atom too far below white tin, the metal (against the real difference in Mehl et al., arXiv:2010.07168). So a metal's formation energy can be about 0.1 eV too high for each Sn atom, as our fit to measured intermetallics also finds, with a wide scatter. That changes its energy above the hull only where elemental Sn is a competing phase.", "r²SCAN can give a metal moments that are too large, or that the real one lacks, and can choose the wrong order."], "caution": "The crystal's structure or ground state is in some doubt; see the notes after the results.", "values": {"has_imaginary_modes": false, "highest_frequency_cm-1": 254, "optical_frequencies_at_gamma_cm-1": [133, 156, 156, 205, 217, 217, 221, 235, 235], "frequencies_at_zone_boundary_cm-1": {"X": [98, 110, 116, 122, 125, 164, 198, 202, 205, 235, 243, 248], "L": [103, 104, 110, 116, 122, 145, 190, 197, 200, 238, 242, 245]}, "dispersion_cm-1": {"(ζ, 0, 0)": {"ζ = 0": [0, 0, 0, 133, 156, 156, 205, 217, 217, 221, 235, 235], "ζ = 1/4*": [38, 43, 58, 134, 150, 152, 199, 213, 215, 229, 235, 237], "ζ = 1/2*": [74, 77, 105, 134, 138, 145, 192, 210, 212, 235, 237, 242], "ζ = 3/4*": [95, 101, 119, 126, 127, 154, 194, 205, 207, 236, 241, 246], "ζ = 1": [98, 110, 116, 122, 125, 164, 198, 202, 205, 235, 243, 248]}, "(ζ, ζ, 0)": {"ζ = 0": [0, 0, 0, 133, 156, 156, 205, 217, 217, 221, 235, 235], "ζ = 1/4*": [48, 57, 83, 136, 143, 151, 196, 212, 213, 231, 237, 237], "ζ = 1/2*": [85, 95, 119, 137, 138, 142, 194, 203, 212, 234, 242, 244], "ζ = 3/4*": [103, 109, 115, 122, 131, 153, 199, 202, 214, 232, 246, 250], "ζ = 1": [100, 100, 115, 121, 121, 169, 200, 204, 204, 245, 245, 247]}, "(ζ, ζ, ζ)": {"ζ = 0": [0, 0, 0, 133, 156, 156, 205, 217, 217, 221, 235, 235], "ζ = 1/8*": [28, 33, 56, 135, 149, 151, 203, 213, 215, 226, 236, 236], "ζ = 1/4*": [57, 62, 101, 135, 139, 140, 199, 208, 209, 231, 238, 239], "ζ = 3/8*": [84, 86, 120, 124, 130, 138, 196, 201, 201, 236, 241, 243], "ζ = 1/2": [103, 104, 110, 116, 122, 145, 190, 197, 200, 238, 242, 245]}}, "density_of_states": {"bin_width_cm-1": 20, "percent_of_modes": [0, 0, 1, 2, 7, 16, 15, 8, 0, 10, 15, 15, 10]}, "mean_frequency_cm-1": 168, "mean_frequency_by_element_cm-1": {"Ta": 121, "Mn": 211, "Fe": 192, "Sn": 151}, "debye_temperature_of_the_mean_frequency_K": 323, "widest_gap_cm-1": 21, "branch_groups": [{"branches": 6, "range_cm-1": [0, 169], "kinetic_energy_percent": {"Ta": 47, "Sn": 36}}, {"branches": 6, "range_cm-1": [190, 254], "kinetic_energy_percent": {"Mn": 43, "Fe": 41, "Sn": 14}}], "zero_point_energy_meV_per_atom": 31.3, "vibrational_free_energy_meV_per_atom": {"50 K": 31, "100 K": 28, "200 K": 10, "298 K": -19, "600 K": -150, "1000 K": -383}, "vibrational_entropy_J_per_K_mol_atoms": {"50 K": 2.5, "100 K": 10.1, "200 K": 23.4, "298 K": 32.5, "600 K": 49.4, "1000 K": 62.0}, "isochoric_heat_capacity_J_per_K_mol_atoms": {"50 K": 6.3, "100 K": 15.6, "200 K": 21.9, "298 K": 23.5, "600 K": 24.6, "1000 K": 24.8}, "isochoric_specific_heat_at_298_K_J_per_g_K": 0.229, "mean_on_site_force_constant_N_per_m": {"Ta": 166, "Mn": 151, "Fe": 126, "Sn": 179}, "rms_displacement_along_one_axis_at_298_K_Å": {"Ta": 0.061, "Mn": 0.068, "Fe": 0.071, "Sn": 0.066}, "rms_displacement_along_one_axis_at_0_K_Å": {"Ta": 0.029, "Mn": 0.04, "Fe": 0.041, "Sn": 0.033}}, "structure": {"cell": {"a": 6.245}, "sites": [["Ta", "4a", 0, 0, 0], ["Mn", "4c", 0.25, 0.25, 0.25], ["Fe", "4d", 0.75, 0.75, 0.75], ["Sn", "4b", 0.5, 0.5, 0.5]], "relaxed_in": "r²SCAN", "starting_structure": "a calculated one from the Open Quantum Materials Database"}, "ground_state": {"method": "r²SCAN", "program": "dft", "energy_above_hull_meV_per_atom": 111, "magnetic_order": "antiferromagnetic"}, "notes_on_the_results": {"notes": ["The zone's boundary is listed only where a wave doubles the cell. The softest mode there has 58% of its kinetic energy on Sn, 19% on Ta and 12% on Fe, and moves the atoms mostly across the wavevector. Sn moves furthest.", "The forces are those of its calculated antiferromagnetic order at 0 K.", "The remaining notes are on the crystal's structure and ground state.", "In its magnetic order, a distortion strains the crystal by up to 1.1%, which is averaged out in the structure that is given."]}, "run_times": {"this_property": ["r²SCAN single point, 24 runs (spin-polarised): from 48 s (8 atoms, 1,200 k-points) to 9.8 min (16 atoms, 600 k-points) on 16 vCPUs (Intel Xeon), summing to 1.8 h.", "phonopy, phonon spectrum and thermal properties from given force constants (4 atoms): 2 s on 4 vCPUs (AMD EPYC).", "phonopy, phonon density of states from given force constants (4 atoms): 2 s on 4 vCPUs (AMD EPYC).", "phonopy, phonon dispersion from given force constants (4 atoms): 2 s on 4 vCPUs (AMD EPYC).", "Together these used 28 vCPU-hours."]}}